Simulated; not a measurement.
{"formula": "Sr2Eu2As2O", "space_group": "I4/mmm", "property": "magnetic ground state among collinear orders", "method": {"name": "r²SCAN+rVV10", "program": "dft", "known_error": "On compounds whose moments are Eu's in our tests, it told rightly whether a magnet has a net moment or is an antiferromagnet in 40 of 65, gave a net moment to 25 of the 51 antiferromagnets, and gave moments to all 6 that have no magnetic order. Its competing phases and elements may have used any of our builds. Put on one zero, their energies agreed within 0.13 meV per atom in nine of ten, but about one magnetic run in fifty ended in another state."}, "notes": ["The moments are spins alone, and a site's is that within a sphere whose radius is about 0.4 of its atom's shortest bond.", "The polarisation is averaged over about 0.1 eV.", "r²SCAN can make the volume of a compound of divalent Eu 5% too small."], "caution": "Some of these results are doubtful; see the notes after them.", "values": {"magnetic_order": "ferromagnetic", "kind_of_order_is_decided_in_this_method": false, "net_moment_μB_per_formula_unit": 14.0, "magnetisation_T": 0.89, "site_moments_μB": {"Eu": 6.6, "As": -0.06, "O": -0.08}, "spin_polarisation_at_fermi_level_percent": 87, "list_of_orders": [{"order": "parallel spins", "energy_meV_per_magnetic_atom": 0}, {"order": "spins opposed in none of the Eu–Eu pairs at 3.36 Å, none at 4.76 Å and all at 8.07 Å", "energy_meV_per_magnetic_atom": 0.4}, {"order": "spins opposed in 1/4 of the Eu–Eu pairs at 3.36 Å, half at 4.76 Å and none at 8.07 Å", "energy_meV_per_magnetic_atom": 30}, {"order": "spins opposed in half of the Eu–Eu pairs at 3.36 Å, half at 4.76 Å and half at 8.07 Å", "energy_meV_per_magnetic_atom": 47}, {"order": "spins opposed in half of the Eu–Eu pairs at 3.36 Å, all at 4.76 Å and none at 8.07 Å", "energy_meV_per_magnetic_atom": 49}]}, "structure": {"cell": {"a": 4.755, "c": 16.149}, "sites": [["Sr", "4e", 0, 0, 0.1727], ["Eu", "4c", 0, 0.5, 0], ["As", "4e", 0, 0, 0.3668], ["O", "2a", 0, 0, 0]], "relaxed_in": "r²SCAN+rVV10", "starting_structure": "a calculated one from the Open Quantum Materials Database"}, "ground_state": {"method": "r²SCAN+rVV10", "program": "dft", "energy_above_hull_meV_per_atom": 0}, "notes_on_the_results": {"notes": ["By their coarse meshes of k-points, the list's energies can be several meV off.", "The magnetic order is undecided, since the lowest states are too close to rank with confidence. One of them has opposed spins and no net moment, and the values are for another. The pairs that O bridges at over 140° are Eu–O–Eu at 4.76 Å (180°).", "This is the lowest state found from nine collinear starts. The list's distances and energies, per Eu, are from rougher runs with fewer k-points, on the structure relaxed from parallel spins. With the full k-points, and relaxed only where that promised a gain, the best other state lies 0.5 meV per Eu higher. The list leaves out further states, from +49 up.", "It isn't a half-metal: the minority spin has a gap of 1.55 eV, but the Fermi level lies 0.08 eV above it. r²SCAN puts europium's filled 4f states too high, which often closes a gap, and then makes its magnetic order and spin polarisation unreliable. In that functional the crystal's electrons nearly fill whole bands, so the real one may well be a semiconductor.", "r²SCAN+rVV10 can choose the wrong magnetic order in a metal."]}}